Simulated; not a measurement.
{"formula": "Ti4C2SeS", "space_group": "P-6m2", "property": "electric field gradients and quadrupole couplings", "method": {"name": "r²SCAN", "program": "dft", "known_error": "In our tests on 74 crystals, 83 quadrupole couplings of various elements lay typically 10% from the measured ones, and within 25% four times in five, though small ones can be far off."}, "notes": ["The gradients are for atoms at rest. Vzz is the tensor's principal value of largest size. A coupling is the size of eQVzz/h, for the isotope's tabulated quadrupole moment Q (Stone, IAEA, INDC(NDS)-0833, 2021). A site's number counts its element's sites in the structure's order."], "caution": "Some of these results are doubtful; see the notes after them.", "values": {"sites": {"Ti1": {"Vzz_1e21_V_per_m2": 0.56, "asymmetry": 0.0, "Vzz_axis": "along c", "isotope": "49Ti", "quadrupole_coupling_size_MHz": 3.33, "highest_NQR_line_MHz": 0.714}, "Ti2": {"Vzz_1e21_V_per_m2": 1.16, "asymmetry": 0.0, "Vzz_axis": "along c", "isotope": "49Ti", "quadrupole_coupling_size_MHz": 6.91, "highest_NQR_line_MHz": 1.48}, "C": {"Vzz_1e21_V_per_m2": 0.33, "asymmetry": 0.0}, "Se": {"Vzz_1e21_V_per_m2": 5.82, "asymmetry": 0.0}, "S": {"Vzz_1e21_V_per_m2": 1.93, "asymmetry": 0.0, "isotope": "33S", "quadrupole_coupling_size_MHz": 3.24, "highest_NQR_line_MHz": 1.62}}}, "structure": {"cell": {"a": 3.233, "c": 11.431}, "sites": [["Ti", "2g", 0, 0, 0.3522], ["Ti", "2h", "1/3", "2/3", 0.1601], ["C", "2i", "2/3", "1/3", 0.2556], ["Se", "1a", 0, 0, 0], ["S", "1d", "1/3", "2/3", 0.5]], "relaxed_in": "r²SCAN", "starting_structure": "a calculated one from the Open Quantum Materials Database"}, "ground_state": {"method": "r²SCAN", "program": "dft", "energy_above_hull_meV_per_atom": 3, "magnetic_order": "none"}, "notes_on_the_results": {"notes": ["At C, Se and S, a coarser mesh of k-points may change the gradient by up to a quarter, or by 0.04 × 10²¹ V/m² where it is small."]}, "run_times": {"this_property": ["r²SCAN single point with electric field gradients (8 atoms, 4,375 k-points): 14 s on 16 vCPUs (AMD EPYC).", "r²SCAN single point with electric field gradients (8 atoms, 2,400 k-points): 31 s on 4 vCPUs (AMD EPYC).", "Together these used 5.8 vCPU-minutes."]}}